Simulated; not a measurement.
{"formula": "HfTiRh2Sb2", "space_group": "Pm", "property": "relaxed structure and formation energy", "method": {"name": "r²SCAN", "program": "dft", "known_error": "On compounds other than oxides and halides in our tests, it missed measured formation enthalpies by 0.06 eV per atom and volumes by 1.6% on average. Its competing phases and elements may have used any of our builds. Put on one zero, their energies agreed within 0.13 meV per atom in nine of ten, but about one magnetic run in fifty ended in another state."}, "notes": ["A learned potential took the relaxation's first steps, and DFT finished it. No distortion of lower symmetry was looked for, except any that an order of spins or orbitals brings, so the crystal may be unstable against one.", "The values with spin–orbit coupling rest on a further run, with no atom moved. All the others leave it out.", "The hull is built from a list of measured and predicted phases of these elements, in the same method. Most of those were relaxed by a learned potential and then loosely by DFT, which in a few left the potential's cell as it was.", "In our tests the cohesive energies of 22 transition metals missed by 0.4 eV per atom on average, and a compound carries its elements' errors in proportion.", "A label such as Hf1 counts that element's sites, in the structure's order.", "The formation energy is relative to hcp Hf, ω-Ti (lower in r²SCAN than its usual form), fcc Rh and rhombohedral Sb.", "Our list of phases has no other structure of this formula, so none was compared."], "caution": "Some of these results are doubtful; see the notes after them.", "structure": {"cell": {"a": 8.75, "b": 4.378, "c": 13.124, "beta": 109.47}, "sites": [["Hf", "1a", 0, 0, 0], ["Hf", "1a", 0.2508, 0, 0.4985], ["Hf", "1a", 0.5014, 0, 0], ["Hf", "1b", 0.1243, 0.5, 0.7483], ["Ti", "1a", 0.7482, 0, 0.4968], ["Ti", "1b", 0.3766, 0.5, 0.2499], ["Ti", "1b", 0.6246, 0.5, 0.7467], ["Ti", "1b", 0.8749, 0.5, 0.2499], ["Rh", "1a", 0.1868, 0, 0.8744], ["Rh", "1a", 0.4402, 0, 0.372], ["Rh", "1a", 0.6873, 0, 0.8707], ["Rh", "1a", 0.9338, 0, 0.3731], ["Rh", "1b", 0.0637, 0.5, 0.1287], ["Rh", "1b", 0.3173, 0.5, 0.6243], ["Rh", "1b", 0.5662, 0.5, 0.128], ["Rh", "1b", 0.8075, 0.5, 0.6205], ["Sb", "1a", 0.1258, 0, 0.251], ["Sb", "1a", 0.3778, 0, 0.7489], ["Sb", "1a", 0.6263, 0, 0.2502], ["Sb", "1a", 0.8703, 0, 0.7449], ["Sb", "1b", 0.2518, 0.5, 0.0028], ["Sb", "1b", 0.5015, 0.5, 0.496], ["Sb", "1b", 0.7504, 0.5, 0.9987], ["Sb", "1b", 0.9965, 0.5, 0.4972]], "relaxed_in": "r²SCAN", "before_relaxation": {"source": "a calculated one from the Open Quantum Materials Database", "space_group": "Pm", "cell": {"a": 8.781, "b": 4.393, "c": 13.169, "beta": 109.47}, "sites": [["Hf", "1a", 0, 0, 0], ["Hf", "1a", 0.2503, 0, 0.4984], ["Hf", "1a", 0.5013, 0, 0.0003], ["Hf", "1b", 0.1243, 0.5, 0.7483], ["Ti", "1a", 0.7485, 0, 0.4975], ["Ti", "1b", 0.3764, 0.5, 0.2502], ["Ti", "1b", 0.6247, 0.5, 0.7474], ["Ti", "1b", 0.8749, 0.5, 0.2499], ["Rh", "1a", 0.1868, 0, 0.8742], ["Rh", "1a", 0.4399, 0, 0.3726], ["Rh", "1a", 0.6873, 0, 0.8716], ["Rh", "1a", 0.9341, 0, 0.3731], ["Rh", "1b", 0.0635, 0.5, 0.1284], ["Rh", "1b", 0.3164, 0.5, 0.6241], ["Rh", "1b", 0.5658, 0.5, 0.1281], ["Rh", "1b", 0.8081, 0.5, 0.6212], ["Sb", "1a", 0.1258, 0, 0.2509], ["Sb", "1a", 0.3782, 0, 0.7489], ["Sb", "1a", 0.6262, 0, 0.2508], ["Sb", "1a", 0.87, 0, 0.7453], ["Sb", "1b", 0.2518, 0.5, 0.0029], ["Sb", "1b", 0.502, 0.5, 0.4966], ["Sb", "1b", 0.7503, 0.5, 0.9991], ["Sb", "1b", 0.9957, 0.5, 0.497]]}}, "values": {"formation_energy_eV_per_atom": -0.992, "energy_above_hull_meV_per_atom": 7, "cohesive_energy_eV_per_atom": 5.49, "band_gap_eV": 1.04, "gap_is_direct": false, "least_direct_gap_eV": 1.14, "density_g_per_cm3": 9.47, "volume_Å3_per_atom": 19.75, "magnetic_order": "none", "formation_energy_with_spin_orbit_eV_per_atom": -0.988, "band_gap_with_spin_orbit_eV": 1.01, "least_direct_gap_with_spin_orbit_eV": 1.1, "dimensions_of_bonding": 3, "is_polar": true, "nearest_neighbours_Å": {"Rh–Sb": 2.63, "Ti–Rh": 2.63, "Hf–Rh": 2.68}, "neighbours": {"Hf1, Hf2, Hf3 and Hf4": "4 Rh at 2.68 to 2.72 Å and 6 Sb at 3.06 to 3.16 Å", "Ti1, Ti2, Ti3 and Ti4": "4 Rh at 2.63 to 2.67 Å and 6 Sb at 3.05 to 3.12 Å", "Rh1": "4 Hf (1 at 2.68, 2 at 2.69 and 1 at 2.70 Å) and 4 Sb (3 at 2.71 and 1 at 2.72 Å)", "Rh2, Rh4 and Rh8": "4 Sb at 2.63 to 2.68 Å, 3 Ti at 2.65 to 2.67 Å and 1 Hf at 2.71 to 2.72 Å", "Rh3, Rh5 and Rh7": "4 Sb at 2.65 to 2.70 Å, 2 Ti at 2.64 to 2.67 Å and 2 Hf at 2.70 to 2.71 Å", "Rh6": "1 Ti at 2.63 Å, 4 Sb (2 at 2.68, 1 at 2.69 and 1 at 2.75 Å) and 3 Hf (2 at 2.69 and 1 at 2.71 Å)", "Sb1 and Sb6": "4 Rh at 2.63 to 2.69 Å, 2 Hf at 3.06 to 3.11 Å and 4 Ti at 3.05 to 3.10 Å", "Sb2 and Sb7": "4 Rh at 2.65 to 2.71 Å, 2 Ti at 3.08 to 3.12 Å and 4 Hf at 3.09 to 3.11 Å", "Sb3": "4 Rh (1 at 2.63, 1 at 2.64 and 2 at 2.66 Å), 5 Ti (1 at 3.05 and 4 at 3.09 Å) and 1 Hf at 3.10 Å", "Sb4 and Sb8": "4 Rh at 2.66 to 2.75 Å, 3 Ti at 3.06 to 3.08 Å and 3 Hf at 3.11 to 3.16 Å", "Sb5": "4 Rh (2 at 2.69 and 2 at 2.71 Å), 1 Ti at 3.06 Å and 5 Hf (4 at 3.10 and 1 at 3.15 Å)"}, "lowest_mixture_of_other_formulas": [{"formula": "HfRhSb", "space_group": "F-43m", "share_of_atoms": 0.5, "formation_energy_eV_per_atom": -1.057}, {"formula": "TiRhSb", "space_group": "F-43m", "share_of_atoms": 0.5, "formation_energy_eV_per_atom": -0.941, "structure_is_by_analogy": true}], "energy_above_that_mixture_meV_per_atom": 7}, "notes_on_the_results": {"notes": ["No moments survive from a start with parallel spins.", "The band gap is indirect, from Γ to the zone-boundary point k = (0, 0.5, 0.5). The least direct gap lies at Γ. Here k is in the reciprocal axes of the conventional cell.", "Without spin–orbit coupling, a narrow gap in r²SCAN of a compound of Sb, Te, Hg or Tl can be too wide as well as too narrow."]}, "run_times": {"relaxation_and_ground_state": ["The learned potential PET-MAD, first guess at the structure, which DFT may not use (24 atoms): 15 s on 4 vCPUs (AMD EPYC).", "r²SCAN single point, 2 runs (24 atoms, 18 k-points): 26 s and 64 s (spin-polarised) on 4 vCPUs (AMD EPYC).", "r²SCAN single point (24 atoms, 72 k-points): 30 s on 16 vCPUs (AMD EPYC).", "r²SCAN relaxation (24 atoms, 18 k-points, 4 steps): 23 s on 16 vCPUs (AMD EPYC).", "r²SCAN single point with band energies, 2 runs (24 atoms, 18 k-points): 23 s (bands at 21 k-points) and 37 s (bands at 72 k-points) on 16 vCPUs (AMD EPYC).", "r²SCAN+SOC single point with band energies (24 atoms, 18 k-points, bands at 12 k-points): 63 s on 16 vCPUs (AMD EPYC).", "Together these used 54 vCPU-minutes."]}}